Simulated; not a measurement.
{"formula": "Sc5IrZn4", "space_group": "P4/mmm", "property": "plasma frequency and Fermi velocity", "method": {"name": "r²SCAN", "program": "The DFT code and BoltzTraP2 26.3.1", "known_error": "In our tests on 28 metals, its plasma frequencies missed the measured ones by 13% in the median and were mostly too high, most of all in the magnets Fe and FeSn, at 1.7 and 2.6 times the measured."}, "notes": ["BoltzTraP2 interpolated the bands from 759 irreducible k-points. The sums over the Fermi surface are at 300 K, without spin–orbit coupling. The plasma frequency is Drude's, unscreened. All electrons are taken to have one mean free path λ, which isn't calculated. Correlations that make electrons heavier are left out."], "values": {"plasma_frequency_eV": 4.28, "rms_fermi_velocity_1e5_m_per_s": 4.24, "resistivity_times_mean_free_path_1e-16_ohm_m2": 12.3, "lowest_plasma_frequency_eV": 3.99, "highest_plasma_frequency_eV": 4.41, "resistivity_times_mean_free_path_along_best_axis_1e-16_ohm_m2": 11.6, "resistivity_times_mean_free_path_along_worst_axis_1e-16_ohm_m2": 13.8}, "structure": {"cell": {"a": 3.292, "c": 16.649}, "sites": [["Sc", "1a", 0, 0, 0], ["Sc", "2g", 0, 0, 0.2028], ["Sc", "2g", 0, 0, 0.4061], ["Ir", "1d", 0.5, 0.5, 0.5], ["Zn", "2h", 0.5, 0.5, 0.1012], ["Zn", "2h", 0.5, 0.5, 0.303]], "relaxed_in": "r²SCAN", "starting_structure": "a calculated one from the Alexandria database"}, "ground_state": {"method": "r²SCAN", "program": "dft", "energy_above_hull_meV_per_atom": 19, "magnetic_order": "none"}, "notes_on_the_results": {"notes": ["The plasma frequency is 4.41 eV in the ab plane and 3.99 along c, with a root mean square of 4.28. On their own k-mesh, these sums have 0.70 states per eV and atom at the Fermi level.", "The resistivity times λ is 11.6 × 10⁻¹⁶ Ω m² in the ab plane and 13.8 along c, with a harmonic mean of 12.3."]}, "run_times": {"this_property": ["r²SCAN single point with band energies (10 atoms, 288 k-points, bands at 56 k-points): 17 s on 4 vCPUs (AMD EPYC).", "r²SCAN single point with band energies, 6 runs (10 atoms, 288 k-points): from 8 s (bands at 128 k-points) to 24 s (bands at 759 k-points) on 16 vCPUs (AMD EPYC), summing to 1.7 min.", "BoltzTraP2, band interpolation and Boltzmann transport, 4 runs (10 atoms, 9 bands): from 9 s (128 irreducible k-points) to 15 s (759 irreducible k-points) on 4 vCPUs (Intel Xeon), summing to 45 s.", "Together these used 31 vCPU-minutes."]}}